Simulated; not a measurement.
{"formula": "EuNpO4(OH)·H2O", "space_group": "P-1", "property": "Mössbauer parameters", "of": {"nucleus": "237Np"}, "method": {"name": "r²SCAN", "program": "dft", "known_error": "In our tests its isomer shifts missed 6 measured ones by 6 mm/s on average, of a range of 92."}, "notes": ["The parameters are for atoms at rest. They are calculated with harder PAW data than usual. Velocities are for the γ ray of 59.54 keV. The coupling is eQVzz, for the ground level's tabulated quadrupole moment Q of +3886 mb (Stone, IAEA, INDC(NDS)-0833, 2021). A site's number counts its element's sites in the structure's order.", "The isomer shift is against NpAl₂, from the density at the nucleus by a straight line that is fitted to the measured shifts of 6 sites. So few sites, of which only one is in a metal, make the known error itself unsure. The one of Np(VI) was missed by 16 mm/s when it was left out of the fit. We haven't compared this nucleus's calculated couplings with measured ones.", "Spin–orbit coupling is left out, which can move the gradients at and beside Eu and Np. In our tests it moved some heavy elements' by next to nothing, and Bi's in Bi₂Se₃ by over half.", "The gradients are those of the magnetic state, whose order, uneven filling of the orbitals or slight distortion can give a site a gradient or an asymmetry that the structure's symmetry forbids.", "The remaining notes are on the crystal's structure and ground state.", "r²SCAN can make the volume of a compound of divalent Eu 5% too small. It also binds trivalent Eu too weakly, by about 0.6 eV for each Eu atom beyond its usual error, in our test against measurement.", "A partly filled 5f shell has several states in r²SCAN, and a calculation can end in one that is up to 0.1 eV per atom above the lowest, with another gap and another ranking of the magnetic orders.", "The ground state's moments on neptunium are the spins alone, without the orbital moments that spin–orbit coupling brings. The real moments on neptunium, and their order, may be quite different, or they may vanish.", "r²SCAN can give a metal moments that are too large, or that the real one lacks, and can choose the wrong order."], "caution": "The crystal's structure or ground state is in some doubt; see the notes after the results.", "structure": {"cell": {"a": 6.758, "b": 6.65, "c": 6.542, "alpha": 86.85, "beta": 65.9, "gamma": 71.66}, "sites": [["Eu", "2i", 0.1724, 0.4902, 0.1795], ["Np", "1a", 0, 0, 0], ["Np", "1h", 0.5, 0.5, 0.5], ["O", "2i", 0.0725, 0.2674, 0.9868], ["O", "2i", 0.1925, 0.4913, 0.5452], ["O", "2i", 0.1788, 0.8559, 0.1541], ["O", "2i", 0.3155, 0.869, 0.6435], ["O", "2i", 0.3485, 0.1259, 0.2533], ["O", "2i", 0.4594, 0.4653, 0.8063], ["H", "2i", 0.2883, 0.9657, 0.5341], ["H", "2i", 0.3408, -0.0005, 0.1911], ["H", "2i", 0.488, 0.0975, 0.2811]], "relaxed_in": "r²SCAN", "starting_structure": "a guess, made by putting other elements into another crystal's structure, and relaxing or resizing it with learned potentials"}, "values": {"sites": {"Np1": {"isomer_shift_mm_per_s": -64, "quadrupole_coupling_mm_per_s": null}, "Np2": {"isomer_shift_mm_per_s": -56, "quadrupole_coupling_mm_per_s": null}}, "mean_isomer_shift_mm_per_s": -60}, "ground_state": {"method": "r²SCAN", "program": "dft", "energy_above_hull_meV_per_atom": 0, "magnetic_order": "ferrimagnetic", "kind_of_order_is_decided_in_this_method": false}, "notes_on_the_results": {"notes": ["At Np1 the calculation gives a quadrupole coupling eQVzz of +93.15 mm/s, from Vzz = +47.6 towards a neighbouring O and η = 0.14, with Vzz in 10²¹ V/m².", "At Np2 the calculation gives a quadrupole coupling eQVzz of +76.23 mm/s, from Vzz = +39.0 at 35° to its shortest bond (to O) and η = 0.38, with Vzz in 10²¹ V/m².", "No quadrupole coupling is given as a value, since the f shell may be partly filled, and this calculation can't be relied on for which of its orbitals are filled.", "No hyperfine field is given, since at Np it usually comes mostly from the 5f electrons' orbital moment, which needs spin–orbit coupling.", "The remaining notes are on the crystal's structure and ground state.", "Its Eu has a moment of about 6 μB, which marks it as trivalent, or nearly so. The real trivalent ion has no moment in its ground state, since its orbital moment, which is left out here, cancels its spin. r²SCAN also puts its one empty majority-spin 4f level at or just above the Fermi level, which closes any real gap or makes it far too narrow.", "The magnetic order is undecided, since the lowest states are too close to rank with confidence.", "The ground state's Fermi level lies about 0.1 eV below a gap of about 1.5 eV, with 2 holes between them for every 22 atoms. r²SCAN puts europium's filled 4f states too high, which often closes a gap, and then makes its magnetic order unreliable. In that functional the crystal's electrons nearly fill whole bands, so the real one may well be a semiconductor. r²SCAN puts the filled 5f levels of neptunium too high and the empty ones too low, which can close a gap, and then makes its magnetic order unreliable. Such salts are usually insulators, so the real crystal may well have a gap."]}, "run_times": {"this_property": ["r²SCAN single point with electric field gradients (22 atoms, 800 k-points, spin-polarised, 800 eV cutoff): 20 min on 32 vCPUs (Intel Xeon).", "r²SCAN single point with electric field gradients (22 atoms, 384 k-points, spin-polarised, 800 eV cutoff): 21 min on 16 vCPUs (Intel Xeon).", "Together these used 16 vCPU-hours."]}}